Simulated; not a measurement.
{"fragment": "AlH(CH2CHCH2)", "formula": "AlC3H6", "face": "NiAl(100)", "about": "Part of a network of reactions for the thermal atomic layer deposition of NiAl on itself. The slab was cut from the crystal at rev-vdW-DF2's lattice (a = 2.881 Å), and is 8.6 Å thick, with its lowest 57% of atoms held and Al outermost. In rev-vdW-DF2 its surface energy is 26% above that of the lowest face that was tried, (110), at chemical potentials midway between those of the film's equilibria with its two neighbouring solids. In rev-vdW-DF2's tests of this slab with Cl, CO and an adatom, a finer k-mesh than the energies' moved an energy of adsorption by up to 0.02 eV (1.4%), a wider cell (where the site was the same) by 0.007 eV (0.4%), and more held layers by 0.03 eV (1.9%), where the percentages are of those energies' mean size.", "method": "Plane-wave PAW DFT. rev-vdW-DF2 made the structures and vibrations, from starts that learned potentials proposed, and r²SCAN+rVV10, optB88-vdW and RPBE are single points on those structures. optB88-vdW is close kin to rev-vdW-DF2, so their agreement shows little, and RPBE has no dispersion, so it binds large fragments too weakly. A star marks what is adsorbed. Each fragment is alone in its cell on a clean face, where a film that grows is crowded and rough. Energies are electronic, with no zero-point energy unless they say so. The slab is Al48Ni36, with its lowest 48 atoms held, in a cell of 1.00 nm² by 25 Å, with a dipole correction. Its k-mesh is 2×2 shifted for structures and 3×3 shifted for energies, which are extrapolated from a Gaussian smearing of 0.2 eV. Each energy had a search for lower electronic states. rev-vdW-DF2's also tested for a magnet, and the other methods have spin only where it found one. Free molecules and solids were relaxed in rev-vdW-DF2 too, in cells and meshes of their own, and each method has one cutoff for them and the slab. Atoms count as bonded within 1.22 times the sum of their covalent radii plus 0.1 Å, and hollows of different stacking aren't told apart. Wavenumbers are with the slab held still, so by the reduced mass the stretch of a bond to one of its atoms is too low, by up to about half where that atom is much the lighter.", "search": "The learned potential PET-MAD relaxed 112 starts, which were made by docking it at random sites. It then tried 64 changes to the lowest. Another learned potential relaxed 144 more starts. DFT relaxed 5 of the proposed structures.", "known_errors": ["Against 9 binding energies of H, O and small molecules on Ru, Rh and Ir, derived from measurements, the mean absolute error was 0.33 eV (29% of the mean size) in rev-vdW-DF2, 0.49 (43%) in r²SCAN+rVV10, 0.33 (29%) in optB88-vdW and 0.29 (25%) in RPBE. In rev-vdW-DF2, all of them were too strong. RPBE's error is mostly that of NH₃ and two alkanes, which it binds too weakly or not at all. In rev-vdW-DF2, 7 differences between them of over 0.2 eV (0.61 on average) were 25% off, and 100% had the right sign. So rev-vdW-DF2 missed our pass mark (0.2 eV and 25%, with differences under 50% off and 85% right in sign). Trends between faces are barely tested. No measured case had a halogen, a precursor or a large ligand, or was on Mo or a compound.", "In all 26 whole reactions that were checked against tabulated enthalpies (of metal halides, carbonyls and RuO₄), all four methods put the way from the gaseous precursor to the film too far uphill, by a mean 1.6 to 1.9 eV a molecule (47% to 57% of the mean size). Their spread doesn't show this error, and how it's shared among the steps is unknown.", "A random 75 early fragments were searched again, about three times as hard and from another seed. In rev-vdW-DF2 that found a state over 0.1 eV lower (3% of a mean formation energy) in 6 of them, by at most 0.8 eV. The larger ones among them had had about 50 to 65 starts on PET-MAD, where later ones have 112."], "first_starts_that_became_something_else_on_PET-MAD": {"Al(CH2CHCH2)* + H*": 12, "AlH* + CH2CHCH2*": 3, "Al* + CH2CHCH2* + H*": 1}, "formation_energy_eV": {"reaction": "Al(solid) + 3 CH4(g) → AlH(CH2CHCH2)* + 3 H2(g)", "rev-vdW-DF2": 1.28, "r²SCAN+rVV10": 1.54, "optB88-vdW": 1.08, "RPBE": 2.48, "range": "1.40 eV, 88% of their mean size (0.46 eV without RPBE)", "signs": "agree"}, "in_rev-vdW-DF2": {"bonded": "Al to 3 Al; C to 1 Al (×2); H to 1 Al", "bonds_to_the_slab_Å": {"Al1–Al(s)": [2.49, 2.75, 3.15], "C2–Al(s)": [2.04], "C7–Al(s)": [2.03], "H10–Al(s)": [1.73]}, "own_bonds_Å": {"Al1–C5": 1.98, "C2–C5": 1.54, "C5–C7": 1.53, "Al1–H10": 1.77}, "bader_charge_e": -1.99, "bader_charges_e": {"Al1": 0.89, "C2": -0.66, "C5": -0.6, "C7": -0.64}, "work_function_eV": {"clean": 4.22, "with_it": 4.08}, "largest_move_of_a_slab_atom_Å": 0.18, "poses_and_their_eV_above_it_on_the_structures_mesh": [["Al to 3 Al; C to 1 Al (×2); H to 1 Al", 0.0], ["Al to 4 Al; C to 1 Al (×3)", 0.09], ["Al to 4 Al; C to 1 Al (×2); H to 1 Al", 0.14]], "structure_Å": "Al1 0.00 0.00 1.99; C2 2.62 -0.50 2.19; H3 2.84 0.46 2.69; H4 3.52 -1.14 2.34; C5 1.38 -1.18 2.79; H6 1.41 -1.19 3.89; C7 1.13 -2.57 2.20; H8 1.99 -3.24 2.42; H9 0.24 -3.05 2.67; H10 -1.48 -0.92 1.70; Al(s) 0.11 1.51 0.02; Al(s) 2.56 -0.22 0.17; Al(s) -1.55 -1.04 -0.03; Al(s) 0.94 -2.65 0.18"}, "doubts": ["Some of these results are doubtful; see the notes after them."], "notes_on_the_results": {"doubts": ["In DFT 1 of its 5 starts didn't stay whole, and the lowest of those became AlH* + CH2CHCH2*, so this minimum may be a high and short-lived one, whose energy is no guide to how strongly the face binds it."]}, "run_times": ["a search for a fragment's poses with the learned potential PET-MAD (94 atoms): 423 s on 16 vCPUs (Intel Xeon).", "relaxations with a learned potential, and not DFT (94 atoms): 25 s on one shared H100.", "rev-vdW-DF2 relaxation of a slab, 6 runs (84 to 94 atoms): 50 to 98 s each on 16 vCPUs (AMD EPYC, Intel Xeon).", "rev-vdW-DF2 single point on a slab, with a search for lower electronic states, 4 runs (84 to 94 atoms): 25 to 516 s each on 16 vCPUs (AMD EPYC, Intel Xeon).", "r²SCAN+rVV10 single point on a slab, with a search for lower electronic states, 2 runs (84 to 94 atoms): 214 to 343 s each on 16 vCPUs (Intel Xeon).", "optB88-vdW single point on a slab, with a search for lower electronic states, 2 runs (84 to 94 atoms): 37 to 180 s each on 16 vCPUs (AMD EPYC, Intel Xeon).", "RPBE single point on a slab, with a search for lower electronic states, 2 runs (84 to 94 atoms): 36 to 58 s each on 16 vCPUs (AMD EPYC, Intel Xeon).", "rev-vdW-DF2 force constants of an adsorbate by finite differences in the DFT code, 2 runs (94 atoms): 377 to 432 s each on 16 vCPUs (AMD EPYC)."]}